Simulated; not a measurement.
{"formula": "C8H16N2O12Se2V2", "space_group": "P-1", "property": "relaxed structure and formation energy", "method": {"name": "r²SCAN+rVV10", "program": "dft", "known_error": "On molecular and organic crystals with hydrogen in our tests, none with a Hubbard U, it put 14 formation energies 0.1 eV per atom below their measured enthalpies, and made volumes 5% too small, on average. Its competing phases and elements may have used any of our builds. Put on one zero, their energies agreed within 0.13 meV per atom in nine of ten, but about one magnetic run in fifty ended in another state."}, "notes": ["The hull is built from a list of measured and predicted phases of these elements, in the same method. Most of those were relaxed by a learned potential and then loosely by DFT, which in a few left the potential's cell as it was.", "In our tests the cohesive energies of 22 transition metals missed by 0.4 eV per atom on average, and a compound carries its elements' errors in proportion.", "The formation energy leaves out zero-point energy, which matters with so much hydrogen, and in our tests those of compounds rich in N–H bonds lay 0.06 to 0.19 eV per atom below their measured enthalpies.", "An organic compound can lie far above the hull and still keep, since its bonds change only over high barriers.", "The groups are judged by their atoms' distances, and leave out bonds to metals.", "A label such as H1 counts that element's sites, in the structure's order.", "Our list of phases has no other structure of this formula, so none was compared.", "Its gap is called direct or indirect in the zone of the magnetic cell, which is twice as large as the crystal's primitive cell and folds its bands.", "Without a U, the gap in r²SCAN+rVV10 of a compound with moments on an open d shell can be several times too narrow.", "r²SCAN+rVV10 can choose the wrong magnetic order, or give one to a crystal that really has none."], "structure": {"cell": {"a": 6.232, "b": 7.753, "c": 9.117, "alpha": 89.44, "beta": 105.49, "gamma": 105.82}, "sites": [["N", "2i", 0.0977, 0.0277, 0.1654], ["H", "2i", 0.0207, 0.1533, 0.6796], ["H", "2i", 0.0267, 0.7633, 0.0794], ["H", "2i", 0.0708, 0.08, 0.3841], ["H", "2i", 0.1508, 0.8348, 0.8464], ["H", "2i", 0.2196, 0.152, 0.1774], ["H", "2i", 0.2826, 0.967, 0.3792], ["H", "2i", 0.2637, 0.067, 0.9055], ["H", "2i", 0.3245, 0.8861, 0.1287], ["V", "2i", 0.3284, 0.6101, 0.7056], ["C", "2i", 0.108, 0.9752, 0.3247], ["C", "2i", 0.1322, 0.9437, 0.9116], ["C", "2i", 0.1488, 0.8931, 0.0739], ["C", "2i", 0.4762, 0.4025, 0.9712], ["O", "2i", 0.0271, 0.5233, 0.7538], ["O", "2i", 0.2297, 0.4421, 0.5248], ["O", "2i", 0.3216, 0.8009, 0.639], ["O", "2i", 0.3384, 0.3712, 0.277], ["O", "2i", 0.3788, 0.3607, 0.8334], ["O", "2i", 0.4604, 0.7028, 0.9301], ["Se", "2i", 0.2517, 0.5312, 0.3553]], "relaxed_in": "r²SCAN+rVV10", "before_relaxation": {"source": "a measured one from the Crystallography Open Database", "space_group": "P-1", "cell": {"a": 6.324, "b": 7.841, "c": 9.197, "alpha": 90.44, "beta": 105.95, "gamma": 105.06}, "sites": [["N", "2i", 0.0916, 0.0307, 0.1659], ["H", "2i", 0.008, 0.1263, 0.6826], ["H", "2i", 0.0487, 0.7937, 0.0789], ["H", "2i", 0.0573, 0.0587, 0.375], ["H", "2i", 0.1637, 0.8595, 0.8587], ["H", "2i", 0.2053, 0.1285, 0.1744], ["H", "2i", 0.2507, 0.9756, 0.3763], ["H", "2i", 0.2519, 0.0478, 0.9185], ["H", "2i", 0.3079, 0.8962, 0.1291], ["V", "2i", 0.3319, 0.6054, 0.7071], ["C", "2i", 0.0982, 0.9792, 0.3235], ["C", "2i", 0.1383, 0.9459, 0.9156], ["C", "2i", 0.1517, 0.8988, 0.0773], ["C", "2i", 0.4775, 0.4033, 0.9701], ["O", "2i", 0.0318, 0.5281, 0.7508], ["O", "2i", 0.2341, 0.4399, 0.5228], ["O", "2i", 0.3269, 0.7938, 0.6417], ["O", "2i", 0.335, 0.3726, 0.273], ["O", "2i", 0.3812, 0.3625, 0.8318], ["O", "2i", 0.4608, 0.701, 0.9329], ["Se", "2i", 0.2446, 0.526, 0.3544]]}}, "values": {"formation_energy_eV_per_atom": -0.803, "energy_above_hull_meV_per_atom": 217, "cohesive_energy_eV_per_atom": 4.57, "band_gap_eV": 1.8, "gap_is_direct": true, "least_direct_gap_eV": 1.8, "density_g_per_cm3": 2.41, "volume_Å3_per_atom": 9.7, "magnetic_order": "antiferromagnetic", "kind_of_order_is_decided_in_this_method": true, "net_moment_μB_per_formula_unit": 0.0, "covalent_groups_of_non_metals_per_formula_unit": {"C6H16N2": 1, "C2O4": 1, "SeO3": 2}, "dimensions_of_bonding": 2, "is_polar": false, "nearest_neighbours_Å": {"N–H": 1.04, "H–C": 1.09, "C–O": 1.24, "V–O": 1.6, "O–Se": 1.69}, "neighbours": {"N": "1 H at 1.04 Å and 3 C at 1.49 Å", "H1, H2, H3, H4, H6, H7 and H8": "1 C at 1.09 Å", "H5": "1 N at 1.04 Å, facing 1 O at 1.80 Å (N–H···O 146°)", "V": "6 O (1 at 1.60, 4 at 1.96 to 2.05 and 1 at 2.30 Å) [VO₆ octahedron, uneven bonds, angles 76 to 105°]", "C1": "3 H at 1.09 Å and 1 N at 1.49 Å", "C2 and C3": "2 H at 1.09 Å (109° apart), 1 N at 1.49 Å and 1 C at 1.51 Å (N–C–C 112°)", "C4": "2 O at 1.24 and 1.27 Å (126° apart) and 1 C at 1.53 Å", "O1, O2 and O4": "1 Se at 1.69 to 1.71 Å and 1 V at 1.96 to 2.00 Å (Se–O–V 117 to 133°)", "O3": "1 V at 1.60 Å", "O5": "1 C at 1.24 Å and 1 V at 2.30 Å (C–O–V 111°)", "O6": "1 C at 1.27 Å and 1 V at 2.05 Å (C–O–V 119°)", "Se": "3 O (1 at 1.69 and 2 at 1.71 Å) [SeO₃ trigonal pyramid]"}, "lowest_mixture_of_other_formulas": [{"formula": "(NH4)4(CO3)(HCO3)2·H2O", "space_group": "Fmm2", "share_of_atoms": 0.294, "formation_energy_eV_per_atom": -0.915, "structure_is_from": "the Materials Project"}, {"formula": "H2O", "space_group": "R-3", "share_of_atoms": 0.191, "formation_energy_eV_per_atom": -1.067, "structure_is_from": "the Materials Project"}, {"formula": "V3O5(OH)", "space_group": "P2_1/c", "share_of_atoms": 0.159, "formation_energy_eV_per_atom": -2.485, "structure_is_by_analogy": true}, {"formula": "NH4HCO3", "space_group": "Pccn", "share_of_atoms": 0.159, "formation_energy_eV_per_atom": -0.965, "structure_is_from": "the Materials Project"}, {"formula": "C", "share_of_atoms": 0.151}, {"formula": "Se", "share_of_atoms": 0.048}], "energy_above_that_mixture_meV_per_atom": 217}, "measured": ["Measured at 100 K: a = 6.324 Å, b = 7.841 Å, c = 9.197 Å, α = 90.44°, β = 105.95° and γ = 105.06° (Koffer et al., Crystal Growth & Design, 2013; COD 4508303). The relaxed volume is 3.4% smaller. In the measured cell, the relaxed fractional coordinates put every atom but H within 0.08 Å of its measured place, and every H within 0.25 Å. A measured place of H is often rough, above all where it was found with X-rays, which hardly see H and put it too near the atom that it is bonded to.", "Measured: volume 10.04 Å³/atom (100 K, diffraction)."], "notes_on_the_results": {"notes": ["DFT reaches this structure both by itself and after a learned potential has taken the relaxation's first steps. No distortion of lower symmetry was looked for, except any that an order of spins or orbitals brings, so the crystal may be unstable against one.", "Through its 6 O, V shares corners with 3 Se. Through its 3 O, Se shares corners with 3 V. That count leaves out N and C.", "The strongest bonds, judged by their lengths, form layers and separate C₆H₁₆N₂ groups, and the shortest contact between those is H–O at 1.80 Å. Between atoms other than H it is N–O at 2.73 Å.", "The formation energy is relative to N₂ molecules, H₂ molecules, bcc V, graphite, O₂ molecules and trigonal Se."]}, "run_times": {"relaxation_and_ground_state": ["The learned potential PET-OMat, first guess at the structure, which DFT may not use (42 atoms): 24 s on 4 vCPUs (AMD EPYC).", "r²SCAN+rVV10 single point, 25 runs: from 5 s (42 atoms, 18 k-points, light settings) to 20 s (84 atoms, 12 k-points, spin-polarised, light settings) on 16 vCPUs (AMD EPYC), summing to 5.6 min.", "r²SCAN+rVV10 relaxation, 5 runs (spin-polarised): from 17 s (42 atoms, 30 k-points, 2 steps) to 1.9 min (84 atoms, 48 k-points, 5 steps) on 16 vCPUs (AMD EPYC), summing to 4.1 min.", "r²SCAN+rVV10 single point with band energies, 2 runs (84 atoms, 48 k-points, spin-polarised): 99 s (bands at 53 k-points) and 2.1 min (bands at 83 k-points) on 16 vCPUs (AMD EPYC).", "Together these used 3.6 vCPU-hours."]}}